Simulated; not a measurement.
{"formula": "InAlIrO6", "space_group": "P-31c", "property": "altermagnetism and spin splitting", "method": {"name": "r²SCAN", "program": "dft", "known_error": "Its classing of a given order agreed with a second analysis for all 137 antiferromagnets in our tests, so it is as sure as the calculated order and structure."}, "notes": ["These values belong to the calculated collinear order, which may well not be the real one, and another order would have others.", "The values leave out spin–orbit coupling.", "The remaining notes are on the crystal's structure and ground state.", "The magnetic orders were compared without spin–orbit coupling, which is strong on Ir, and can change which is lowest.", "r²SCAN can choose the wrong magnetic order, or give one to a crystal that really has none."], "caution": "The crystal's structure or ground state is in some doubt; see the notes after the results.", "structure": {"cell": {"a": 4.991, "c": 9.112}, "sites": [["In", "2b", 0, 0, 0], ["Al", "2c", "1/3", "2/3", 0.25], ["Ir", "2d", "2/3", "1/3", 0.25], ["O", "12i", 0.0054, 0.3606, 0.1373]], "relaxed_in": "r²SCAN", "starting_structure": "a calculated one from the Alexandria database"}, "values": {"is_altermagnet": false, "largest_spin_moment_within_a_sphere_μB": 1.04}, "ground_state": {"method": "r²SCAN", "program": "dft", "energy_above_hull_meV_per_atom": 42, "magnetic_order": "antiferromagnetic", "kind_of_order_is_decided_in_this_method": false}, "notes_on_the_results": {"notes": ["In the calculated order, spins are opposed in 2/3 of the Ir–Ir pairs at 4.99 Å and in 2/3 at 5.39 Å. The real crystal's pattern can be another.", "It isn't an altermagnet, since a translation takes one spin's atoms to the other's, which makes the two spins' bands the same at every k-point. None of the orders that were searched is one.", "The remaining notes are on the crystal's structure and ground state.", "The magnetic order is undecided, since the states that were compared may fill their orbitals differently.", "Without a U, the gap in r²SCAN of a compound with moments on an open d shell can be several times too narrow."]}}